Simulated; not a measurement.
{"formula": "Ca3MgAu2", "space_group": "Immm", "property": "Bader charges", "method": {"name": "r²SCAN, with Bader's analysis of the density", "program": "our DFT code", "known_error": "In our tests on over 100 crystals, our DFT code's and VASP's mean charges of an element differed by 0.01 e in the median, and by about 0.3 e at most, in perchlorates, where our DFT code's match a calculation with all the electrons."}, "notes": ["Sites are numbered by element in the order of the structure's list, and are given only where an element's atoms differ by 0.05 e or more.", "A Bader charge is not an oxidation state: in a salt it's usually smaller, and in an alloy it also counts how the atoms share the space.", "Our own script averages the atoms' charges, and gives any maximum of the density on a bond between two like atoms of a non-metal or metalloid to those atoms.", "Electrons between the atoms, as in an electride, count as an atom's unless the density has a maximum there.", "The values leave out spin–orbit coupling."], "values": {"mean_charges_e": {"Ca": 1.32, "Mg": 0.48, "Au": -2.22}, "charges_of_unlike_sites_e": {"Ca1": 1.23, "Ca2": 1.37}, "mean_basin_volumes_Å3": {"Ca": 15.8, "Mg": 19.3, "Au": 45.9}}, "structure": {"cell": {"a": 4.307, "b": 4.587, "c": 16.028}, "sites": [["Ca", "2a", 0, 0, 0], ["Ca", "4j", 0.5, 0, 0.3213], ["Mg", "2c", 0.5, 0.5, 0], ["Au", "4j", 0.5, 0, 0.1288]], "relaxed_in": "r²SCAN", "starting_structure": "a calculated one from the Alexandria database"}, "ground_state": {"method": "r²SCAN", "program": "our DFT code", "energy_above_hull_meV_per_atom": 58, "magnetic_order": "none"}, "run_times": {"this_property": ["Our DFT code, r²SCAN single point with Bader charges (6 atoms, 576 k-points): 21 s on 4 vCPUs (AMD EPYC)."]}}